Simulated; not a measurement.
{"formula": "SrGa2I4", "space_group": "C2/m", "property": "spin–orbit splittings at the band edges", "method": {"name": "r²SCAN with spin–orbit coupling", "program": "dft", "known_error": "In our tests on 11 semiconductors with no atom heavier than tellurium, r²SCAN's split-off energies were typically 5% under the measured ones (in Carrier and Wei, arXiv:cond-mat/0403409), while its gaps are usually too narrow, and its spin splittings have had only one test against measurement (Sakano et al., arXiv:1205.3005)."}, "notes": ["The bands, and so the gap, were made self-consistent with spin–orbit coupling, with no atom moved.", "The crystal has an inversion, which with time reversal keeps every level twofold, so no band's spins are split.", "Coordinates of k are in the reciprocal axes of the conventional cell.", "The remaining notes are on the crystal's structure and ground state.", "The gap of a halide in r²SCAN+rVV10 is typically 25 to 35% too narrow, by our tests."], "values": {"r²SCAN_gap_without_the_coupling_eV": 2.68, "r²SCAN_gap_with_the_coupling_eV": 2.6, "valence_top_at": "zone-boundary point k = (1, 0, 0)", "conduction_bottom_at": "zone-boundary point k = (1, 0, 0)", "valence_spin_splitting_meV": 0, "valence_spin_splitting_coefficient_α_eV_Å": 0, "conduction_spin_splitting_meV": 0, "conduction_spin_splitting_coefficient_α_eV_Å": 0}, "structure": {"cell": {"a": 17.173, "b": 4.696, "c": 7.848, "beta": 116.8}, "sites": [["Sr", "2a", 0, 0, 0], ["Ga", "4i", 0.2652, 0, 0.2871], ["I", "4i", 0.1227, 0, 0.4633], ["I", "4i", 0.377, 0, 0.0405]], "relaxed_in": "r²SCAN+rVV10", "starting_structure": "a calculated one from the Alexandria database"}, "ground_state": {"method": "r²SCAN+rVV10", "program": "dft", "energy_above_hull_meV_per_atom": 116, "magnetic_order": "none"}, "notes_on_the_results": {"notes": ["Without the coupling, neither edge is a threefold level that lies clear of the other bands, so no split-off energy is given."]}, "run_times": {"this_property": ["r²SCAN single point, 2 runs (7 atoms): 5 s (36 k-points) and 22 s (135 k-points) on 4 vCPUs (Intel Xeon).", "r²SCAN single point with band energies, 2 runs (7 atoms, 36 k-points): 12 s (bands at 5 k-points) and 13 s (bands at 62 k-points) on 4 vCPUs (Intel Xeon).", "r²SCAN+SOC single point with band energies (7 atoms, 36 k-points, with a search for the band edges over many further k-points): 12 s on 16 vCPUs (Intel Xeon).", "Together these used 6.7 vCPU-minutes."]}}